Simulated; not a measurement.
{"formula": "ScMg5", "space_group": "P4/mmm", "property": "Bader charges", "method": {"name": "r²SCAN, with Bader's analysis of the density", "program": "our DFT code", "known_error": "In our tests on over 100 crystals, our DFT code's and VASP's mean charges of an element differed by 0.01 e in the median, and by about 0.3 e at most, in perchlorates, where our DFT code's match a calculation with all the electrons."}, "notes": ["Sites are numbered by element in the order of the structure's list, and are given only where an element's atoms differ by 0.05 e or more.", "A Bader charge is not an oxidation state: in a salt it's usually smaller, and in an alloy it also counts how the atoms share the space.", "Our own script averages the atoms' charges, and gives any maximum of the density on a bond between two like atoms of a non-metal or metalloid to those atoms.", "Electrons between the atoms, as in an electride, count as an atom's unless the density has a maximum there.", "The remaining notes are on the crystal's structure and ground state.", "r²SCAN can give a metal moments that are too large, or that the real one lacks, and can choose the wrong order."], "caution": "The crystal's structure or ground state is in some doubt; see the notes after the results.", "structure": {"cell": {"a": 3.354, "c": 12.156}, "sites": [["Sc", "1a", 0, 0, 0], ["Mg", "1d", 0.5, 0.5, 0.5], ["Mg", "2g", 0, 0, 0.3349], ["Mg", "2h", 0.5, 0.5, 0.1724]], "relaxed_in": "r²SCAN", "starting_structure": "a calculated one from the Alexandria database"}, "values": {"mean_charges_e": {"Sc": 0.72, "Mg": -0.14}, "charges_of_unlike_sites_e": {"Mg1": -0.08, "Mg2": -0.14, "Mg3": -0.17}, "mean_basin_volumes_Å3": {"Sc": 19.7, "Mg": 23.4}}, "ground_state": {"method": "r²SCAN", "program": "our DFT code", "energy_above_hull_meV_per_atom": 5, "magnetic_order": "ferromagnetic", "kind_of_order_is_decided_in_this_method": false}, "notes_on_the_results": {"notes": ["The remaining notes are on the crystal's structure and ground state.", "The magnetic order is undecided, since the lowest states are too close to rank with confidence."]}, "run_times": {"this_property": ["Our DFT code, r²SCAN single point with Bader charges (6 atoms, 676 k-points, spin-polarised): 21 s on 4 vCPUs (AMD EPYC)."]}}